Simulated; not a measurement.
{"formula": "Pd2Al3", "space_group": "P-3m1", "property": "electric field gradients and quadrupole couplings", "method": {"name": "r²SCAN", "program": "dft", "known_error": "In our tests on 74 crystals, 83 quadrupole couplings of various elements lay typically 10% from the measured ones, and within 25% four times in five, though small ones can be far off."}, "notes": ["The gradients are for atoms at rest. Vzz is the tensor's principal value of largest size. A coupling is the size of eQVzz/h, for the isotope's tabulated quadrupole moment Q (Stone, IAEA, INDC(NDS)-0833, 2021). A site's number counts its element's sites in the structure's order."], "values": {"sites": {"Pd": {"Vzz_1e21_V_per_m2": null}, "Al1": {"Vzz_1e21_V_per_m2": 4.36, "asymmetry": 0.0, "Vzz_axis": "along c", "isotope": "27Al", "quadrupole_coupling_size_MHz": 15.4, "highest_NQR_line_MHz": 4.63}, "Al2": {"Vzz_1e21_V_per_m2": -2.49, "asymmetry": 0.0, "Vzz_axis": "along c (towards a neighbouring Pd)", "isotope": "27Al", "quadrupole_coupling_size_MHz": 8.84, "highest_NQR_line_MHz": 2.65}}}, "structure": {"cell": {"a": 4.223, "c": 5.149}, "sites": [["Pd", "2d", "1/3", "2/3", 0.1568], ["Al", "1a", 0, 0, 0], ["Al", "2d", "1/3", "2/3", 0.6459]], "relaxed_in": "r²SCAN", "starting_structure": "a calculated one from the Materials Project"}, "ground_state": {"method": "r²SCAN", "program": "dft", "energy_above_hull_meV_per_atom": 0, "magnetic_order": "none"}, "notes_on_the_results": {"notes": ["In 10²¹ V/m², Vzz comes out as −1.74 (asymmetry 0.00) at Pd. That isn't given as a value, since it's what is left of large parts that cancel, on which our codes have disagreed.", "By Löwdin's projections, Al1's p orbital along the axis of Vzz holds 0.53 electrons, and the two across it 0.82 each on average; Al2's p orbital along the axis of Vzz holds 0.84 electrons, and the two across it 0.68 each on average. These counts move charge from anions to cations, so they compare only between sites with like neighbours, and to about 0.03 electron. They can explain a change of tens of percent in a gradient, but no smaller one."]}, "run_times": {"this_property": ["r²SCAN single point with electric field gradients (5 atoms, 5,808 k-points): 5 s on 16 vCPUs (AMD EPYC).", "r²SCAN single point with electric field gradients (5 atoms, 2,250 k-points): 6 s on 4 vCPUs (AMD EPYC).", "r²SCAN single point (5 atoms, 1,152 k-points): 8 s on 4 vCPUs (AMD EPYC).", "Together these used 2.3 vCPU-minutes."]}}